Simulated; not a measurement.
{"material": "amorphous Hf₈₇Zr₁₃ oxide", "nominal_atomic_percent": {"Hf": 29.0, "O": 66.67, "Zr": 4.33}, "how_its_cells_were_made": "The learned potential PET-MAD-S 1.6 cooled 6 melts of about 100 atoms (starting temperature 4300 to 4500 K) at 95 to 290 K/ps, with its pressure corrected to DFT's, to 45% of their starting temperature, and then to 300 K in a few ps. VASP, in r²SCAN+rVV10 without spin, then relaxed each glass's atoms and volume at 0 K. Springs kept the hot anions from pairing. So fast a quench leaves more disorder than a real glass has, and the composition may really crystallise or unmix.", "cell": "Number 5 of 6. One cell's values scatter about the glass's.", "atoms_in_the_cell": {"Hf": 29, "O": 68, "Zr": 5}, "structure": {"method": "A learned potential's quench, last relaxed in r²SCAN+rVV10 by our DFT code.", "cubic_cell_side_angstrom": 10.92, "positions_angstrom": {"Hf": [[1.86, 0.3, 4.12], [1.8, 8.64, 6.03], [10.26, 0.36, 1.3], [8.84, 8.35, 1.06], [0.27, 2.89, 3.5], [2.55, 4.16, 0.81], [0.87, 5.33, 5.5], [4.61, 10.67, 5.43], [8.89, 4.73, 7.06], [9.28, 10.59, 9.23], [9.92, 1.85, 6.23], [4.23, 1.93, 2.58], [7.46, 5.19, 9.94], [10.07, 7.59, 8.25], [3.33, 3.31, 5.97], [10.24, 4.62, 1.13], [5.82, 7.44, 0.81], [9.36, 9.9, 4.29], [6.52, 2.26, 7.72], [3.63, 8.41, 2.95], [1.11, 7.74, 10.89], [3.85, 1.86, 9.48], [7.3, 9.94, 6.68], [7.74, 6.95, 4.13], [8.03, 3.54, 4.12], [6.63, 0.63, 10.65], [1.05, 3.76, 8.76], [4.12, 9.29, 8.86], [0.43, 7.87, 3.06]], "O": [[7.27, 4.1, 8.24], [3.15, 8.0, 7.54], [8.07, 5.3, 5.32], [4.08, 8.63, 4.98], [3.92, 3.94, 2.36], [10.21, 3.36, 7.9], [5.07, 6.01, 7.79], [8.61, 6.17, 8.57], [4.83, 9.13, 1.55], [6.04, 0.76, 6.44], [5.92, 1.0, 1.62], [10.85, 9.14, 1.36], [8.55, 10.34, 2.38], [8.67, 4.13, 0.02], [3.98, 10.69, 3.35], [4.75, 7.8, 10.04], [3.49, 2.16, 0.58], [9.52, 4.17, 2.92], [1.88, 3.8, 4.64], [0.72, 4.03, 10.66], [9.3, 8.0, 3.12], [5.9, 2.31, 9.73], [10.61, 2.22, 1.62], [0.24, 6.13, 3.87], [7.1, 9.49, 0.33], [0.57, 9.07, 7.64], [4.41, 4.8, 5.34], [5.41, 9.3, 7.18], [2.39, 6.75, 5.43], [4.91, 10.83, 10.02], [9.3, 1.94, 4.13], [3.27, 0.17, 8.32], [10.29, 3.84, 5.43], [10.45, 6.66, 1.1], [2.09, 7.73, 1.84], [7.0, 8.06, 2.45], [8.85, 0.1, 5.86], [2.07, 4.49, 7.17], [2.13, 1.75, 2.81], [7.52, 0.56, 8.55], [7.18, 5.32, 2.93], [8.57, 9.11, 7.99], [1.13, 4.31, 2.16], [2.54, 10.5, 5.97], [8.68, 0.64, 0.01], [10.43, 6.2, 6.77], [1.77, 1.97, 8.84], [2.2, 9.18, 9.87], [3.23, 3.95, 9.65], [0.02, 10.89, 3.29], [9.82, 8.66, 10.09], [0.55, 6.66, 9.31], [3.82, 1.68, 4.86], [8.01, 2.82, 6.26], [2.58, 6.09, 0.0], [6.41, 10.2, 4.47], [0.18, 0.1, 10.34], [8.06, 8.52, 5.4], [10.85, 8.77, 5.04], [4.5, 2.65, 7.57], [4.6, 6.66, 2.31], [6.07, 3.04, 3.62], [5.84, 6.77, 4.71], [0.75, 1.54, 5.28], [7.71, 6.88, 0.19], [1.92, 9.13, 3.85], [5.55, 5.45, 10.72], [10.42, 0.63, 7.88]], "Zr": [[4.05, 5.86, 9.45], [5.28, 5.03, 3.45], [6.41, 10.1, 2.49], [4.39, 6.86, 6.14], [1.31, 10.78, 8.69]]}}, "density": {"method": "The volume that VASP's r²SCAN+rVV10 gave after the learned potential's quench.", "known_error": "It was 4% from the measured density (root mean square) in 45 oxide glasses and dense films.", "g_per_cm3": 8.57}, "thermal_conductivity": {"method": "Calculated by the harmonic theory of Allen and Feldman, in r²SCAN+rVV10 without spin, by our plane-wave PAW DFT code. That relaxed the cell's atoms again at its volume, to 0.003 eV/Å, and found its force constants by perturbation theory, at 500 eV and Γ. They were interpolated to 4×4×4 wavevectors, with the long-ranged forces of the Born charges. A mode's diffusivity sums its couplings to the others by the heat flux, and we gave that sum's delta function a Gaussian's standard deviation of 1.1 meV, which is four spacings of the lower half of the modes. The modes have Bose–Einstein statistics, and the structure is frozen at every temperature. Anharmonicity, the long free paths of sound waves, any electrons' heat and a film's interfaces are left out.", "known_error": "It usually reads low, and it failed its check on films. For about 55 bulk oxide glasses at room temperature, it gave a median 0.8 of the measured value, and 0.65 to 1.1 for eight in ten. About a quarter of those were measured as diffusivities, which we multiplied by our own heat capacities. For 19 oxide and nitride films the median was 0.8 too, but that range was 0.5 to 1.6, and it predicted the changes between one laboratory's films no better than assuming none. In–Zn and In–Ga–Zn oxides read 0.45 to 0.75, and no oxide of Hf or Zr could be checked. Other temperatures are nearly unchecked, and the cold values can be much lower still, as Si₃N₄'s was at 100 K.", "at_300_k_w_per_m_k": 0.806, "along_x_y_and_z_at_300_k_w_per_m_k": [0.846, 0.745, 0.826], "by_temperature_w_per_m_k": {"100 K": 0.391, "150 K": 0.543, "200 K": 0.66, "250 K": 0.745, "300 K": 0.806, "400 K": 0.883, "500 K": 0.925, "600 K": 0.951}}, "dielectric_response": {"method": "Perturbation theory in r²SCAN+rVV10 by our DFT code, on a shifted 2×2×2 mesh, with the ions' part from the harmonic modes at Γ. One soft mode can dominate that part in a cell.", "known_error": "These weren't themselves checked against measurements. In 356 oxide cells both constants were a median 2% above those of a method in VASP, whose static constant erred by about 25% against measured oxides. That one was 1.6 to 1.8 times too high for five of nine films with much La or Zr, and only 0.4 to 0.6 of the four highest measured constants, those of Nb₂O₅, SrTa₂O₆, LaLuO₃ and a bismuth borate.", "electronic_dielectric_constant": 4.33, "static_dielectric_constant": 18.8, "mean_born_charges_e": {"Hf": 5.0, "O": -2.5, "Zr": 4.97}}, "notes_on_the_results": {"remarks": ["1 of the 6 melts showed Bragg peaks at first, and ended amorphous only when cooled again, faster."]}, "run_times": ["r²SCAN+rVV10 relaxation, perturbation theory with a field and Allen–Feldman sums in our DFT code (102 atoms): 893 s on 16 vCPUs (AMD EPYC)."]}